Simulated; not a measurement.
{"formula": "Ga8BiAs7", "space_group": "F-43m", "property": "barrier to an ion's migration", "of": {"ion": "Ga", "charge": 3, "mechanism": "vacancy", "path": "the easiest"}, "method": {"name": "HSE06 in a supercell, on paths from nudged elastic bands in the learned potential PET-MAD", "program": "The DFT code, with UPET 0.3.1 and ASE 3.30 for the paths", "known_error": "In our tests on 21 barriers of charged defects in insulators, nearly all of them vacancies, HSE06 missed the measured one by 0.16 eV on average and was too low in 17, where r²SCAN missed by 0.13 eV; none of those had a charge of over 2, for which supercells err more."}, "notes": ["Those differ slightly, which adds to the error of any difference between the runs, and can by itself fail a check.", "The values leave out spin–orbit coupling.", "The remaining notes are on the crystal's structure and ground state.", "Without spin–orbit coupling, the gap in r²SCAN of a compound of Pb, Bi or Po can be far wider than the real one, as it is in PbTe and Bi₂Te₃.", "With spin–orbit coupling a gap in r²SCAN is usually too narrow, so it needn't be nearer the real one than the gap without."], "caution": "Some of these results are doubtful; see the notes after them.", "structure": {"cell": {"a": 11.507}, "sites": [["Ga", "16e", 0.1312, 0.1312, 0.1312], ["Ga", "16e", 0.6246, 0.6246, 0.6246], ["Bi", "4a", 0, 0, 0], ["As", "4b", 0.5, 0.5, 0.5], ["As", "24g", 0.0001, 0.25, 0.25]], "relaxed_in": "r²SCAN", "starting_structure": "an ordered model of a disordered alloy, made by putting other elements into a structure from the Materials Project or the Crystallography Open Database and relaxing it with the learned potential PET-OMat"}, "values": {"barrier_eV": null}, "ground_state": {"method": "r²SCAN", "program": "dft", "energy_above_hull_meV_per_atom": 37, "magnetic_order": "none"}, "notes_on_the_results": {"notes": ["No barrier is given, since with the charge of Ga as a simple ion, the saddle's supercell has a filled level that doesn't lie clearly below the crystal's conduction band, so the vacancy may not keep that charge in HSE06.", "The search ran in the learned potential PET-MAD, in a supercell of 64 atoms that repeats every 11.5 Å, with the crystal's lattice held. The vacancy is made by removing Ga³⁺, against a uniform background charge. A real vacancy may take a lower charge than that. The lattice is r²SCAN's, and HSE06's own could give another barrier.", "r²SCAN by the DFT code ran first, and put the saddle that seems to limit the path at 2.16 eV, with no correction for the cell's size. That isn't HSE06's value.", "As the potential relaxes it, without DFT, the vacancy is lowest at Ga1. It is 0.80 eV higher at Ga2.", "Energies are counted from the vacancy's lowest form, and the potential's values, with the same correction for the cell's size, are in brackets. Those come from structures that the potential relaxed and DFT didn't. The vacancy's hops calculated in HSE06 are one from Ga1 to Ga1, of 3.87 Å along ⟨110⟩, with its saddle at 1.60 eV (1.68); one from Ga1 to Ga1, of 4.27 Å along ⟨110⟩, at 2.21 eV (1.86).", "The potential's own energies, on structures that it relaxed and DFT didn't, give 1.86 eV. Taken as they stand, DFT's give a path in all three directions at 2.21 eV, which includes −0.05 eV for the cell's size, from structures that the potential relaxed and DFT didn't. That figure fails a check, so it may be far off, and doesn't count as a value.", "In the supercell the potential has 1.91 eV for the saddle that limits its own easiest path, and on the same structures, with no atom moved, a second potential, PET-OMat, has 1.83 eV."]}, "run_times": {"this_property": ["HSE06 single point (16 atoms, 16 k-points): 19 s on 16 vCPUs (AMD EPYC).", "HSE06 single point, 3 runs (63 atoms, 4 k-points, charged cell): 51 to 57 s each on 32 vCPUs (AMD EPYC), summing to 2.7 min.", "r²SCAN single point, 11 runs: from 6 s (16 atoms, 16 k-points) to 47 s (63 atoms, 4 k-points, charged cell) on 4 vCPUs (AMD EPYC), summing to 7.1 min.", "r²SCAN single point, 2 runs (63 atoms, 4 k-points, charged cell): 20 to 21 s each on 16 vCPUs (AMD EPYC).", "The learned potential PET-MAD, relaxations and nudged elastic bands for a vacancy's hops (63 atoms, at least 4 paths, minima and saddles relaxed again with 255 atoms): 2.1 min on 16 vCPUs (AMD EPYC).", "The learned potential PET-MAD, finite-difference Hessian to precondition DFT's steps, 3 runs (63 atoms): 79 to 82 s each on 4 vCPUs (AMD EPYC), summing to 4.0 min.", "HSE06 single point, 2 runs (63 atoms, 4 k-points, charged cell): 15 min and 30 min (spin-polarised) on 32 vCPUs (AMD EPYC).", "Together these used 27 vCPU-hours."]}}